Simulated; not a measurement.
{"formula": "Nb2Se9", "space_group": "P-1", "property": "point defect", "of": {"defect": "interstitial H"}, "method": {"name": "r²SCAN+rVV10 supercell at one k-point, searched from several starting structures in PBEsol, corrected for its size, and set against HSE06's band edges", "program": "VASP 6.6.1, with our DFT code for the band edges and the permittivity, and pydefect 0.10.1 for the correction", "known_error": "Hydrogen's levels were 0.07 eV from measured ones on average in eight semiconductors; formation energies were 0.5 eV off for Schottky and Frenkel pairs, nearly all in halides, and a like calculation of neutral oxygen vacancies was 0.8 eV off."}, "notes": ["Charges from +1 to −1 were calculated, in a supercell of 66 atoms whose images lie 11.9 Å apart. There, at one mean-value k-point, away from Γ, VASP relaxed 14 defect structures with PBEsol, and then, with r²SCAN+rVV10, the best at each charge that the defect held. A relaxation stops, often at its first step in the second functional, once it is predicted to gain under 4 meV more in the first or 8 meV in the second, and that gain is counted. One that runs out of steps may have up to 50 meV left. The size correction (after Kumagai and Oba) uses a static permittivity of 7 to 22 by axis.", "H₂ is taken as no richer than at 1000 K and 1 bar, and all else is at 0 K.", "Only its likeliest places were calculated, so a lower one may have been missed. Only the nearest neighbours are listed, so longer bonds may be left out."], "caution": "Some of these results are doubtful; see the notes after them.", "values": {"host_band_gap_eV": 1.48, "stable_charges": [0, -1], "transition_levels": [{"charges": "0/-1", "above_valence_band_eV": 0.59, "below_conduction_band_eV": 0.89}], "formation_energy_with_fermi_level_at_valence_band_top_eV": {"+1": 1.3, "0": 1.05, "-1": 1.64}, "formation_energy_with_fermi_level_in_mid_gap_eV": 0.9, "growth_for_these_energies": {"favours_the_defect": "most", "chemical_potentials_from_elements_at_0_K_eV": {"H": -0.71}, "in_equilibrium_with": ["H₂ gas at 1000 K and 1 bar"]}, "unpaired_electrons": {"0": 1, "-1": 0}, "capture_of_a_carrier": {"charge_before": 0, "captures": "electron", "zero_phonon_line_eV": 0.89, "relaxation_energy_eV": 0.21, "mean_phonon_energy_meV": 64, "huang_rhys_factor": null, "classical_barrier_to_nonradiative_capture_eV": 0.54, "emission_peak_if_radiative_eV": 0.68, "emission_width_at_300_K_eV": 0.3}}, "structure": {"cell": {"a": 8.213, "b": 8.351, "c": 8.464, "alpha": 98.83, "beta": 94.66, "gamma": 91.96}, "sites": [["Nb", "2i", 0.0838, 0.1375, 0.1023], ["Nb", "2i", 0.4109, 0.4022, 0.3626], ["Se", "2i", 0.0515, 0.5936, 0.7793], ["Se", "2i", 0.0759, 0.8405, 0.1747], ["Se", "2i", 0.1089, 0.2878, 0.4146], ["Se", "2i", 0.1666, 0.0258, 0.8104], ["Se", "2i", 0.2303, 0.4265, 0.0884], ["Se", "2i", 0.311, 0.6824, 0.5046], ["Se", "2i", 0.4046, 0.0954, 0.1913], ["Se", "2i", 0.4646, 0.3039, 0.6445], ["Se", "2i", 0.4734, 0.6889, 0.917]], "relaxed_in": "r²SCAN+rVV10", "starting_structure": "a calculated one from the Materials Project"}, "ground_state": {"method": "r²SCAN+rVV10", "program": "our DFT code", "energy_above_hull_meV_per_atom": 0, "magnetic_order": "none"}, "notes_on_the_results": {"notes": ["Aligned by the mean electrostatic potential, HSE06's valence-band top lies 0.30 eV below r²SCAN+rVV10's, and its conduction-band bottom 0.30 eV above r²SCAN+rVV10's, whose gap is 0.89 eV with the supercell's settings. Unless it is said below, a deep level stays put while those edges move, so its depth changes by that edge's shift.", "No positive state was found to be stable in the gap (though the crossing (+1/0) lies only 0.26 eV inside the valence band).", "At a charge of 0, with one unpaired electron and 70% of the atoms' spin on two Nb, it has 1 Se at 1.46 Å. At a charge of −1, it has 1 Se at 1.46 Å.", "At a charge of +1 it or the atoms near it can rearrange, but the best such structure that was found misses being stable by 0.26 eV where it comes nearest: it has 1 Se at 1.54 Å.", "At a charge of 0 the defect can capture an electron from the conduction-band bottom, which frees 0.89 eV. The atoms then move, by 2.0 amu^½ Å in mass-weighted distance, and give 0.21 eV to phonons, so the emission peaks at 0.68 eV. Of that relaxation, 0.05 eV is the correction for the cell's size, mostly for the ions' polarisation beyond it. The motion and its forces are only those within the cell. By the forces that set off that motion, the phonons' mean energy is 64 meV, and so the Huang–Rhys factor is 3.3. That makes the band 0.27 eV wide at half its height in the cold, and 0.30 eV at 300 K. The two states' parabolas cross 0.54 eV up, which is the classical barrier to capture without light. Any error in HSE06's gap passes into these energies. Stiff modes rule the phonons' mean energy, and far softer ones the atoms' motion, so that Huang–Rhys factor can't be trusted. In our tests in GaN, this method's emission peaks were 0.15 to 0.9 eV too low.", "The remaining notes are on the crystal's structure and ground state.", "At its size, the gap in r²SCAN+rVV10 is typically 20 to 40% too narrow, by our tests, and can be under half the real one."]}, "run_times": {"this_property": ["Our DFT code, r²SCAN single point, 2 runs (22 atoms): 9 s (3×3×3 k-mesh) and 18 s (80 k-points) on 16 vCPUs (AMD EPYC).", "Our DFT code, r²SCAN single point with band energies, 4 runs (22 atoms): from 10 s (36 k-points, bands at 4 k-points) to 52 s (48 k-points, bands at 151 k-points) on 16 vCPUs (AMD EPYC), summing to 1.9 min.", "Our DFT code, HSE06 single point with band energies (22 atoms, 24 k-points, bands at 3 k-points): 6.0 min on 32 vCPUs (AMD EPYC).", "Our DFT code, r²SCAN DFPT Γ-point phonons, permittivity and Born charges with their ground state (22 atoms, 48 k-points, further k-points of its own for the field's response): 6.9 min on 16 vCPUs (AMD EPYC).", "pydefect, finite-size charge corrections, 16 runs: 2 to 3 s each on 4 vCPUs (AMD EPYC), summing to 34 s.", "Its runs, timed or not, include those on the perfect crystal, and any on an element, but not those behind its hull of competing phases."]}}